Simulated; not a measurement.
{"formula": "Ni4PtIn", "space_group": "F-43m", "property": "magnetocrystalline anisotropy and orbital moments", "method": {"name": "r²SCAN with spin–orbit coupling, by second variation with a local stand-in for r²SCAN's exchange–correlation kernel in the spins' response", "program": "dft", "known_error": "We haven't tested its orbital moments against measurements."}, "notes": ["Orbital moments are means over a site's atoms, within atomic spheres, in second variation, and positive where parallel to the atom's spin.", "The finest k-mesh has 512 points, with 54 empty bands and a smearing of 0.1 eV."], "caution": "The crystal's structure or ground state is in some doubt; see the notes after the results.", "structure": {"cell": {"a": 6.725}, "sites": [["Ni", "16e", 0.6258, 0.6258, 0.6258], ["Pt", "4a", 0, 0, 0], ["In", "4c", 0.25, 0.25, 0.25]], "relaxed_in": "r²SCAN", "starting_structure": "a calculated one from the Alexandria database"}, "values": {"anisotropy_constant_MJ_per_m3": null, "spin_magnetisation_T": 0.26, "orbital_moments_μB": {"spins along a": {"Ni": 0.024, "Pt": 0.035}}}, "ground_state": {"method": "r²SCAN", "program": "dft", "energy_above_hull_meV_per_atom": 135, "magnetic_order": "ferromagnetic"}, "notes_on_the_results": {"notes": ["Spin–orbit coupling is added to the collinear state by second variation. In r²SCAN the spin moments within atomic spheres are Ni 0.45, Pt 0.06 μB.", "The crystal and its order are cubic, so to second order in the coupling no direction is favoured. The fourth-order constant that is left isn't calculated. In a metal it is usually some hundredths of a MJ/m³, but can be much more where an atom has a large orbital moment.", "The remaining notes are on the crystal's structure and ground state.", "DFT often gives a metal weak moments that the real one lacks, so this one's may not be real."]}, "run_times": {"this_property": ["r²SCAN single point with force-theorem magnetic anisotropy (6 atoms, 8×8×8 k-mesh, spin-polarised): 44 s on 4 vCPUs (AMD EPYC)."]}}